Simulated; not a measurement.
{"formula": "Sr3Pd2Sn4", "space_group": "C2/m", "property": "optical response and colour of a metal", "method": {"name": "r²SCAN", "program": "dft", "known_error": "In our tests on 21 metals, its reflectance near 633 nm missed the measured one by 4 percentage points in the median, but by 19 to 28 in copper, TiN and AuAl₂, and in an earlier test by 38 in VN."}, "notes": ["The spectrum is that of independent particles, without local fields or spin–orbit coupling. The free electrons' damping isn't calculated, but taken as 0.1 eV. The transitions between bands are smeared by 0.1 eV, and their lifetimes, which would smooth peaks and dips, are left out.", "A reflectance is a flat surface's at normal incidence, and the colour is that of its mirror reflection in daylight. They and ε are means over polarisations. The film is free-standing and has that mean ε, and the sunlight is AM1.5G. The sphere is far smaller than the wavelength, and a value for a range is a mean over photon energy.", "The lowest plasmon is taken as the first energy at which ε₁ rises through zero with an ε₂ under 2, or under 5 if that zero is sharp. The strongest peak of energy loss can lie far higher. Over 8 eV ε₁ often grazes zero, so the plasmon can be many eV wide, and another zero could have counted. Its energy hasn't been tested against measurement."], "values": {"unscreened_plasma_energy_of_free_electrons_eV": 2.35, "least_unscreened_plasma_energy_over_polarisations_eV": 2.02, "polarisation_of_plasmon_and_onset": "in the direction in which the crystal conducts best", "lowest_plasmon_eV": 11.99, "interband_onset_eV": null, "reflectance_percent": {"450 nm": 52, "550 nm": 57, "633 nm": 58, "650 nm": 58}, "permittivity_at_633_nm": {"ε1": 1.5, "ε2": 29}, "interband_ε2": {"0.5 eV": 19, "0.75 eV": 17, "1 eV": 15, "1.25 eV": 13, "1.5 eV": 20, "2 eV": 28, "3 eV": 12, "5 eV": 6.0}, "colour_CIELAB": {"L*": 80, "a*": -1, "b*": 4, "C*": 4}, "sunlight_absorbed_by_an_opaque_piece_percent": 48, "daylight_through_a_10_nm_film_percent": 21, "width_of_hyperbolic_range_eV": 0.0, "absorption_of_a_small_sphere_in_water_um2_per_um3": {"400 to 700 nm": 16, "700 to 1350 nm": 3.6}, "mean_interband_ε2_from_800_to_2500_nm": 16}, "structure": {"cell": {"a": 11.629, "b": 4.819, "c": 9.379, "beta": 111.91}, "sites": [["Sr", "2a", 0, 0, 0], ["Sr", "4i", 0.3217, 0, 0.3696], ["Pd", "4i", 0.4043, 0, 0.7315], ["Sn", "4i", 0.0216, 0, 0.35], ["Sn", "4i", 0.2598, 0, 0.9031]], "relaxed_in": "r²SCAN", "starting_structure": "a calculated one from the Alexandria database"}, "ground_state": {"method": "r²SCAN", "program": "dft", "energy_above_hull_meV_per_atom": 37, "magnetic_order": "none"}, "notes_on_the_results": {"notes": ["The free electrons' plasma energy is 2.35 eV (2.6 along b, 2.4 at 11° from a and 2.0 at 11° from c). The plasmon is given for light polarised in the direction in which the crystal conducts best. That polarisation's ε₁ first rises through zero at 0.56 eV, but with an ε₂ of 23 that is too damped to count as a plasmon. The lowest zero that is sharp, or has little loss, is the plasmon at 11.99 eV.", "Up to 8 eV, the mean ε₂ of the transitions between bands has a local peak of 32 at 1.8 eV. For light polarised in the direction in which the crystal conducts best, the ε₂ of the transitions between bands is already over 1 at 0.3 eV, the lowest energy that is looked at, so no onset is given. A clear window, in which it stays under 1 just above the plasmon, is looked for only where the plasmon lies under 5 eV.", "At 633 nm, by axis, ε is −9.9 + 39i at 39° from a, 6.6 + 23i along b and 7.7 + 25i at 17° from c. Depending on the polarisation, the reflectance runs from 53 to 68%, a contrast of 15 points.", "The absorption of a small sphere of it in water has no strong, clear peak between 0.5 and 5 eV, but rises to 83 μm² per μm³ by 5 eV. The sphere's plasmon needs ε₁ near −3.5 and a small ε₂.", "From 1.87 eV to 2.60 eV, ε₁ is negative for one polarisation and positive for another, and that is the widest of several such stretches. But to count as hyperbolic it has to be larger in size than ε₂ in both, and no such range is 0.05 eV wide. Within that stretch it comes nearest at 1.98 eV, where ε is −11 + 37i at 40° from a and 7.4 + 25i at 18° from c."]}, "run_times": {"this_property": ["r²SCAN single point with independent-particle optics (9 atoms, 240 k-points, 120-point k-mesh for the optics, 155 bands, k·p interpolation between the k-points): 2.0 min on 4 vCPUs (AMD EPYC)."]}}